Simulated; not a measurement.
{"formula": "La2PdPt", "space_group": "Amm2", "property": "surface energy and work function", "of": {"face": "(1 0 0)", "terminations": ["LaPt, with LaPd at 2.30 Å beneath it as cut", "LaPd, with LaPt at 2.30 Å beneath it as cut"]}, "method": {"name": "r²SCAN on a slab", "program": "dft", "known_error": "In our r²SCAN tests, work functions were 0.2 eV too low on average and up to 0.7 (37 faces of 16 crystals), and five elements' mean surface energies within 21% of measurement; compounds' are untested."}, "notes": ["The surface stress is rough: in our test on one face of a metal, it went from 0.8 to 1.9 N/m with the mesh and the thickness.", "The cut breaks 13.6 La–La (3.78 to 3.97 Å), 9.0 La–Pd (3.08 Å), 9.0 La–Pt (3.08 Å) and 4.5 Pd–Pt (3.04 Å) bonds per nm², for the two new faces together.", "The slab's two sides differ, so its energy and stress are their means, and any pair of numbers is in the order of the terminations.", "The slab is bare and stoichiometric. A learned potential (PET-OMat) chose its cut and starting positions, from which r²SCAN relaxed it, with its middle held. A reconstruction may have been missed, and no other thickness was tried.", "The values leave out spin–orbit coupling."], "structure": {"cell": {"a": 4.595, "b": 3.984, "c": 11.11}, "sites": [["La", "2a", 0, 0, 0], ["La", "2b", 0.5, 0, 0.2697], ["Pd", "2a", 0, 0, 0.7237], ["Pt", "2b", 0.5, 0, 0.5447]], "relaxed_in": "r²SCAN", "starting_structure": "a calculated one from the Open Quantum Materials Database", "slab": {"atoms": 12, "thickness_A": 13.8, "surface_cell": {"a": 3.98, "b": 5.9, "gamma": 109.7}}}, "values": {"mean_surface_energy_J_per_m2": 1.06, "work_function_eV": [2.96, 3.09], "mean_tensile_surface_stress_averaged_over_directions_N_per_m": 1.1, "outer_atoms_move_out_from_slab_middle_A": [{"La": 0.0, "Pt": -0.21}, {"La": -0.12, "Pd": -0.18}]}, "ground_state": {"method": "r²SCAN", "program": "dft", "energy_above_hull_meV_per_atom": 0, "magnetic_order": "none"}, "run_times": {"this_property": ["The learned potential PET-OMat, first guess at the structure, which DFT may not use (4 atoms): 11 s on 4 vCPUs (AMD EPYC).", "The learned potential PET-OMat, screening and relaxations of candidate slabs, 3 runs (at most 112 atoms): from 22 s (1 face) to 1.9 min (13 faces) on 16 vCPUs (AMD EPYC), summing to 2.7 min.", "r²SCAN relaxation in a fixed cell, 4 runs (cell with vacuum): from 27 s to 63 s (both of those: 16 atoms, 56 k-points, 5 steps) on 16 vCPUs, summing to 2.8 min.", "r²SCAN single point, 4 runs (cell with vacuum): from 32 s (12 atoms, 168 k-points) to 84 s (16 atoms, 120 k-points) on 16 vCPUs (Intel Xeon), summing to 3.7 min.", "r²SCAN single point, 3 runs (4 atoms): from 79 s (2,940 k-points) to 1.8 min (2,160 k-points) on 4 vCPUs (Intel Xeon), summing to 4.8 min.", "Together these used 2.8 vCPU-hours.", "These runs were for 4 cuts of its faces together."]}}